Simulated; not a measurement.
{"formula": "Ba3Ca3Cr2N8", "space_group": "P2_12_12_1", "property": "refractive index and optical absorption", "method": {"name": "r²SCAN by independent particles, moved to HSE06's gap, without excitons, local fields, phonons or spin–orbit coupling", "program": "dft", "known_error": "In our tests on 54 crystals with direct gaps over 1.2 eV, it missed the refractive index measured below the gap by 3% on average, while Abbe numbers were about a quarter too high, and absorption near the edge was often only half the measured."}, "notes": ["The onsets share the error of HSE06's gap. In our tests on eight compounds of Cr, Fe, Co or Ni without moments, HSE06's gap was always wider than the measured one, by 0.5 to 2.3 eV, about as much as it lay above plain r²SCAN's.", "The remaining notes are on the crystal's structure and ground state.", "The gap in r²SCAN is typically 20 to 30% too narrow, by our tests."], "values": {"refractive_index_at_long_wavelengths": 2.46, "electronic_permittivity": 6.07, "refractive_index_at_589_nm": 2.69, "refractive_index_at_589_nm_by_polarisation": {"along a": 2.69, "along b": 2.67, "along c": 2.69}, "birefringence_at_long_wavelengths": 0.016, "birefringence_at_589_nm": 0.023, "abbe_number": null, "onset_of_direct_absorption_at_1_per_μm_eV": 2.69, "onset_above_band_gap_eV": 0.06, "onset_of_direct_absorption_at_10_per_μm_eV": 2.91, "direct_absorption_at_589_nm_per_μm": 0, "efficiency_of_an_ideal_solar_cell_0.5_μm_thick_by_direct_absorption_percent": 8.9}, "structure": {"cell": {"a": 9.392, "b": 10.01, "c": 11.464}, "sites": [["Ba", "4a", 0.0678, 0.0057, 0.3664], ["Ba", "4a", 0.0711, 0.5142, 0.6288], ["Ba", "4a", 0.1211, 0.7221, 0.8952], ["Ca", "4a", 0.1436, 0.2101, 0.1153], ["Ca", "4a", 0.2099, 0.6257, 0.3561], ["Ca", "4a", 0.2194, 0.1292, 0.6484], ["Cr", "4a", 0.036, 0.8447, 0.6275], ["Cr", "4a", 0.0433, 0.3453, 0.3598], ["N", "4a", 0.0541, 0.9791, 0.0852], ["N", "4a", 0.0693, 0.4643, 0.9357], ["N", "4a", 0.0712, 0.7414, 0.2165], ["N", "4a", 0.0761, 0.2418, 0.7912], ["N", "4a", 0.1229, 0.2565, 0.4729], ["N", "4a", 0.125, 0.7537, 0.5208], ["N", "4a", 0.165, 0.9121, 0.7209], ["N", "4a", 0.1726, 0.4018, 0.2629]], "relaxed_in": "r²SCAN", "starting_structure": "a guess, made by putting other elements into another crystal's structure, and relaxing or resizing it with learned potentials"}, "ground_state": {"method": "r²SCAN", "program": "dft", "energy_above_hull_meV_per_atom": 0, "magnetic_order": "none"}, "notes_on_the_results": {"notes": ["Every transition is moved up by 0.71 eV, which makes the least direct gap 2.64 eV, as in HSE06. That is also its band gap.", "The transition across r²SCAN's least direct gap, at Γ, is forbidden or nearly so: its Kane energy 2|p|²/m is under 0.01 eV. The first transition at that point whose mean Kane energy is 1 eV or more lies 0.70 eV higher.", "The polarisations' onsets lie close together: their spread, from where one reaches 1 per μm to where all do, is 0.08 eV.", "Up to 10 eV, the mean ε₂, smoothed by 0.1 eV, has peaks of 5.6 at 3.4 eV, 5.6 at 4.9 eV and 8.0 at 6.4 eV.", "The mean index rises by 0.2703 from 656 to 486 nm, for an Abbe number of 6.2, which doesn't count, since the crystal absorbs at or near those wavelengths.", "Sunlight (AM1.5G) offers 4.6 mA/cm² above the band gap of 2.64 eV, of which a film 500 nm thick on a mirror, with no reflection at its front, absorbs 4.1. With only the radiative loss of a perfect absorber with that gap, a film's efficiency would be 8.9%."]}, "run_times": {"this_property": ["HSE06 single point with band energies (64 atoms, 4 k-points, bands at 4 k-points): 60 s on 32 vCPUs (Intel Xeon).", "r²SCAN single point with independent-particle optics (64 atoms, 3×3×3 k-mesh, 632 bands, k·p interpolation between the k-points): 1.9 min on 16 vCPUs (AMD EPYC).", "r²SCAN single point with independent-particle optics (64 atoms, 3×3×3 k-mesh, 1 k-point for the optics, 255 empty bands): 1.8 min on 16 vCPUs (AMD EPYC).", "Together these used 91 vCPU-minutes."]}}